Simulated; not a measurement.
{"formula": "K2Hg3Ge2S8", "space_group": "Aea2", "property": "orbital make-up of the electronic states", "method": {"name": "r²SCAN+rVV10, with Löwdin's projections of the states", "program": "our DFT code", "known_error": "In our tests on 61 crystals, our DFT code and VASP agreed within 0.05 eV on a centre and 1 point on a share nine times in ten, but another choice of orbitals often changes a share by 10 to 60% of itself, and typically moves a centre by 0.1 eV, or by 0.3 for an early metal's d and 0.7 for a metal's p."}, "notes": ["Our DFT code projects the states on free atoms' orbitals, made orthogonal by Löwdin's method, and our own script averages over energy, so counts and shares are approximate.", "A shell's centre is the mean energy of the middle 80% of its filled states, over all its element's atoms, and its marks are the means around their 10% and 90% points. Its count includes its share of the bonds, so a formally empty shell has one too.", "Energies are from the valence-band top, and states are counted down to −17 eV. A shell may have gaps between its marks, so its centre is a mean and needn't be a level. Weight in a distant band can pull a mark far out, and the centre too.", "The shares of the highest filled and the lowest empty state are means over any states that are degenerate with them. Those within 0.3 eV can differ, since a flatter band nearby can outweigh that state.", "These states are calculated without spin–orbit coupling, which would split Hg 5d.", "The remaining notes are on the crystal's structure and ground state.", "The gap in r²SCAN+rVV10 is typically 20 to 30% too narrow, by our tests."], "caution": "Some of these results are doubtful; see the notes after them.", "structure": {"cell": {"a": 19.219, "b": 9.723, "c": 8.176}, "sites": [["K", "8b", 0.1185, 0.207, 0], ["Hg", "4a", 0, 0, 0.3578], ["Hg", "8b", 0.2447, 0.4598, 0.1827], ["Ge", "8b", 0.1327, 0.2148, 0.5027], ["S", "8b", 0.0346, 0.233, 0.3553], ["S", "8b", 0.123, 0.0233, 0.6519], ["S", "8b", 0.1321, 0.4055, 0.6549], ["S", "8b", 0.2266, 0.211, 0.3545]], "relaxed_in": "r²SCAN+rVV10", "starting_structure": "a measured one from the Crystallography Open Database"}, "values": {"filled_shells": {"K 3p": {"electrons_per_atom": 6.0, "centre_eV": -13.01, "lower_mark_eV": -13.2, "upper_mark_eV": -12.6}, "Hg 5d": {"electrons_per_atom": 9.9, "centre_eV": -6.61, "lower_mark_eV": -7.3, "upper_mark_eV": -5.5}, "Ge 4s": {"electrons_per_atom": 1.2, "centre_eV": -10.36, "lower_mark_eV": -14.3, "upper_mark_eV": -6.3}, "Ge 4p": {"electrons_per_atom": 2.2, "centre_eV": null, "lower_mark_eV": null, "upper_mark_eV": -2.8}, "S 3p": {"electrons_per_atom": 4.8, "centre_eV": -2.41, "lower_mark_eV": -5.8, "upper_mark_eV": -0.8}}, "shares_within_0.3_eV_of_the_valence_band_top_percent": {"S 3p": 85, "Hg 5d": 9, "Ge 4p": 2, "the rest": 5}, "shares_within_0.3_eV_of_the_conduction_band_bottom_percent": {"S 3p": 36, "Hg 5d": 4, "Ge 4s": 2, "Ge 4p": 2, "the rest": 55}, "shares_of_the_highest_filled_state_percent": {"S 3p": 83, "Hg 5d": 9, "Ge 4p": 1, "the rest": 6}, "shares_of_the_lowest_empty_state_percent": {"S 3p": 33, "Hg 5d": 5, "Ge 4s": 3, "Ge 4p": 2, "the rest": 57}}, "ground_state": {"method": "r²SCAN+rVV10", "program": "our DFT code", "energy_above_hull_meV_per_atom": 0, "magnetic_order": "none"}, "notes_on_the_results": {"notes": ["Part of Ge 4p lies far down, among the s bands, which pull its lower mark down to −12.9 eV, and can pull its centre too, which comes out at −6.61 eV, so neither is given as a value.", "The highest energy at which K 3p holds most of the states is −12.87 eV, with no empty range between that and the next filled states.", "The rest of the states lies in shells that aren't named, such as most elements' outer s, or in no orbital, as between the atoms. At the conduction-band bottom it is so large that the named shells are a poor description. Most metals' empty p shells aren't projected on, so their neighbours' counts and shares take in part of that weight."]}, "run_times": {"this_property": ["Our DFT code, r²SCAN+rVV10 single point with density of states (30 atoms, 48 k-points, 243-point k-mesh for the density of states): 3.1 min on 16 vCPUs (AMD EPYC)."]}}